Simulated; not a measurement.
{"formula": "TlFe2AuCl8", "space_group": "P-1", "property": "electric field gradients and quadrupole couplings", "method": {"name": "r²SCAN+U+rVV10 (U = 2.5 eV on Fe)", "program": "dft", "known_error": "In our tests on 74 crystals, none a known magnet or with a U, 83 quadrupole couplings lay typically 10% from the measured ones, but small ones can be far off, and in four salts with nearly degenerate d orbitals Fe's Mössbauer splittings were mostly 1.6 to 3 times too large."}, "notes": ["The gradients are for atoms at rest. Vzz is the tensor's principal value of largest size. A coupling is the size of eQVzz/h, for the isotope's tabulated quadrupole moment Q (Stone, IAEA, INDC(NDS)-0833, 2021). A site's number counts its element's sites in the structure's order. The gradients are calculated with harder PAW data than usual, which can change the gradients at elements other than Au by about a tenth.", "Spin–orbit coupling is left out, which can move the gradients at and beside Tl and Au. In our tests it moved some heavy elements' by next to nothing, and Bi's in Bi₂Se₃ by over half.", "The gradients are those of the magnetic state, whose order, uneven filling of the orbitals or slight distortion can give a site a gradient or an asymmetry that the structure's symmetry forbids. Where it makes a site's atoms differ, the largest is given. An NQR line leaves out the hyperfine field of that order, which would split it.", "The remaining notes are on the crystal's structure and ground state.", "In our tests on five chlorides and bromides, the gap in r²SCAN with a U was up to 1.5 eV too narrow.", "With spin–orbit coupling a gap in r²SCAN+U+rVV10 is usually too narrow, so it needn't be nearer the real one than the gap without.", "r²SCAN+U+rVV10 can choose the wrong magnetic order, or give one to a crystal that really has none."], "caution": "Some of these results are doubtful; see the notes after them.", "structure": {"cell": {"a": 6.524, "b": 6.626, "c": 8.761, "alpha": 75.74, "beta": 87.67, "gamma": 61.82}, "sites": [["Tl", "1a", 0, 0, 0], ["Fe", "2i", 0.3315, 0.4338, 0.7626], ["Au", "1f", 0.5, 0, 0.5], ["Cl", "2i", 0.0404, 0.7934, 0.6914], ["Cl", "2i", 0.2344, 0.2011, 0.6589], ["Cl", "2i", 0.3338, 0.5979, 0.3128], ["Cl", "2i", 0.3537, 0.2982, 0.02]], "relaxed_in": "r²SCAN+U+rVV10 (U = 2.5 eV on Fe)", "starting_structure": "a calculated one from the Alexandria database"}, "values": {"sites": {"Tl": {"Vzz_1e21_V_per_m2": -8.46, "asymmetry": 0.69}, "Fe": {"Vzz_1e21_V_per_m2": 4.65, "asymmetry": 0.37}, "Cl1": {"Vzz_1e21_V_per_m2": 9.13, "asymmetry": 0.28, "isotope": "35Cl", "quadrupole_coupling_size_MHz": 18.0, "highest_NQR_line_MHz": 9.14}, "Cl2": {"Vzz_1e21_V_per_m2": 14.2, "asymmetry": 0.88, "isotope": "35Cl", "quadrupole_coupling_size_MHz": 28.0, "highest_NQR_line_MHz": 15.7}, "Cl3": {"Vzz_1e21_V_per_m2": 8.91, "asymmetry": 0.28, "isotope": "35Cl", "quadrupole_coupling_size_MHz": 17.6, "highest_NQR_line_MHz": 8.92}, "Cl4": {"Vzz_1e21_V_per_m2": 8.9, "asymmetry": 0.22, "isotope": "35Cl", "quadrupole_coupling_size_MHz": 17.6, "highest_NQR_line_MHz": 8.87}}}, "ground_state": {"method": "r²SCAN+U+rVV10", "program": "dft", "energy_above_hull_meV_per_atom": 71, "magnetic_order": "antiferromagnetic"}, "notes_on_the_results": {"notes": ["By Löwdin's projections, Au's d orbitals hold 9.72 electrons, and dxy + dx²−y² − (dxz + dyz)/2 − dz² is +0.24, with z along the axis of Vzz. These counts move charge from anions to cations, so they compare only between sites with like neighbours, and to about 0.03 electron. A positive imbalance makes Vzz more positive, but uneven p orbitals, which aren't counted, often outweigh it.", "Where the asymmetry is near 1, Vzz's sign and axis say little.", "The remaining notes are on the crystal's structure and ground state.", "The crystal's relaxation began in space group C2/m with 12 atoms in the primitive cell, and didn't keep that symmetry."]}, "run_times": {"this_property": ["r²SCAN+U+rVV10 single point with electric field gradients (24 atoms, 72 k-points, spin-polarised, 800 eV cutoff): 3.1 min on 16 vCPUs (Intel Xeon).", "r²SCAN+U+rVV10 single point (24 atoms, 72 k-points, spin-polarised): 1.8 min on 16 vCPUs (Intel Xeon).", "Together these used 78 vCPU-minutes."]}}